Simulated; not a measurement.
{"film": "amorphous In–Ga–Zn oxide (In:Ga:Zn = 3:1:2)", "defect": "one added F", "series": "Added F atoms in amorphous In–Ga–Zn oxide (In:Ga:Zn = 3:1:2), from site to site", "method": "Plane-wave PAW DFT in our DFT code, at the one k-point (¼, ¼, ¼) and at the film's own fixed lattice. r²SCAN found the structures, with the middle of a smooth cutoff at 330 eV in the searches and then at 540 eV. HSE06, DD-PBE0 and HISS are single points at those structures, at 510 eV. DD-PBE0 has 1/ε∞ = 0.26 of exact exchange, by the film's calculated ε∞, and HISS is a double range-separated hybrid. An even number of electrons was relaxed without spin, and then tested for a lower magnetic state in r²SCAN, but not in the hybrids. \"HSE06, relaxed\" is no single point, but has each structure converged again in HSE06. At each charge DFT relaxed starting structures about the site. Where a first round of those gave a form of the wanted sort, with an even number of electrons, a learned potential proposed more. The lowest form of that sort was taken, which needn't be the lowest in the cell. Where hops were searched, it then settled, step by step, into any lower minimum that it reaches with its charge kept, either over less than 0.2 eV or, if that minimum is no hop away, by a way no higher than its lowest hop. The film wasn't annealed about it. Only the ion F⁻ was searched, between the film's atoms or in the place of an O that it pushes out. The first starts lay within about 3.5 Å of the chosen O, and were followed wherever they relaxed to. A formation energy has the Fermi level at the same method's conduction edge, counts F from ½F₂ at rest, and has Kumagai and Oba's correction for a charge's images. The edges are from a 2×2×2 mesh through Γ. Electrons that spread over more than a quarter of the atoms are the band's, and give no value. Atoms' charges and spins, lengths and harmonic wavenumbers are r²SCAN's, the last with all but the defect's own atoms held. A free energy adds the ideal gases, those atoms' modes and an O₂'s spin states, less the chosen O's three modes for each O of the film that those atoms include or replace, and no other change in the film's vibrations or edges. To see whether the glass itself had relaxed, each of r²SCAN's forms was undone and relaxed, which can miss a gain. A form one hop away wasn't, and may include one. It's the end of a hop that was recorded, and others may end lower. In, Ga and Zn count as bonded to O, F or N within 2.65, 2.35 and 2.5 Å, and to Cl within 0.35 more. Two anions are bonded within 2.1 Å, or 2.3 with Cl. A metal's count of O leaves out an added O₂. Its bond to O is broken or made if it passes that length by 0.15 Å on both sides. Coordinates are in Å from the middle of the defect's anions, or from the O that has most of a lone hole, as are a form's distances to the chosen site and to other forms. The film's change leaves out any atom that is added or taken out, with its bonds.", "film's_making": "The film is modelled by 7 cubic, periodic and stoichiometric cells of 168 atoms, with no surface and no hydrogen of their own. A learned potential cooled each from a melt, at 10 K/ps from 1,900 to 700 K, at no pressure. 1 more of this film's cells was dropped for beginning to crystallise. r²SCAN relaxed the cells to zero pressure, though a cube keeps a shear stress of about 1 GPa, and aged them: it put a vacancy (neutral, and +2) or a proton at each O, or a hydride beside each metal atom, relaxed, undid that and relaxed again, and kept any form that was over 0.04 eV lower with no O–O or metal–metal bond. A wider search can still find lower ones. A sputtered or ALD film isn't made so, and its structure may differ.", "known_errors": "At 30 sites of ten such defects in three compositions, r²SCAN's search was repeated with up to twice the starts and other random shakes. Of their 55 forms, 51 kept their energy within 0.05 eV. The other four differed by 0.3 to 0.5 eV (20 to 35% of r²SCAN's mean gap), two each way, so a search can miss a lower form. In cells four times as large, relaxed again in r²SCAN at the lower cutoff and with no new search, 55 formation energies moved by 0.13 eV, and 39 levels by 0.12 (root mean squares; both about 9% of that gap). Those of charged added O, of two holes and of two trapped electrons moved by up to 0.5. At the same structures, 16 r²SCAN levels differed in VASP by 0.04 eV, and 47 formation energies by 0.08 (root mean squares; 3 and 6% of that gap).", "lab_check": "No energy or level of this defect in an amorphous film was compared with a measurement, so those and their trends with composition are unchecked. In crystals, the enthalpies of making ZnF₂ and GaF₃ from their metals' oxides and F₂, with O₂ given off, were compared with measured ones, at 298 K and with r²SCAN's harmonic modes. HSE06's were 2.5% off (0.05 eV for each F; a root mean square), within our bar of 0.2 eV, r²SCAN's and DD-PBE0's 3%, and HISS's 6%. HSE06's gap of amorphous InGaZnO₄ is 21% under measured ones, and DD-PBE0's and HISS's are 8 to 9% over.", "cell": {"atoms": "In36 Ga12 Zn24 O96", "side_Å": 12.87, "film's_density_g/cm³": 6.19}, "site": "cell 2, site 145, an O that was chosen at random, apart from its cell's others", "cell's_gap_eV": {"r²SCAN": 1.08, "HSE06": 2.16, "DD-PBE0": 2.94, "HISS": 3.06, "HSE06, relaxed": 2.2}, "calculated_static_permittivity_in_the_correction": 13.9, "charges": [{"charge": "−1", "starting_structures": "45", "it_is": "a fluoride ion", "its_anions": [{"atom": "F", "its_metals_(and_how_many_O_each_has)": "In at 2.18 Å (4 O), Ga at 2.32 Å (4 O), In at 2.34 Å (5 O), Zn at 2.50 Å (4 O)", "Bader_charge_e": -0.81}], "from_the_chosen_site_Å": 5.72, "film's_change": {"furthest_move": "O by 0.89 Å", "move_over_0.5_Å": "1 O", "bonds_broken": "2 In–O and 1 Zn–O", "bonds_made": "1 Ga–O"}, "atoms_within_3.5_Å_xyz": "F 0.00 0.00 0.00; In 1.79 1.01 -0.73; Ga -2.16 0.86 0.07; In -0.68 -1.86 -1.25; Zn -0.21 1.10 2.23; O -2.25 -0.55 -1.08; O 1.15 2.06 1.07; O 1.38 -1.90 -1.38; O -2.05 0.37 1.88; O -1.17 -2.49 0.83; Zn 0.31 -2.09 1.96; O -1.45 2.47 -0.41; O 0.93 -0.36 2.73; O 1.03 0.91 -2.69; O 3.33 -0.17 0.15; Zn 0.05 3.43 0.26", "its_own_atoms'_wavenumbers_cm⁻¹": [367, 263, 200], "formation_energy_eV": {"r²SCAN": -2.78, "HSE06": -2.78, "DD-PBE0": -3.15, "HISS": -3.52, "HSE06, relaxed": -2.77}, "of_which_the_images'_correction_in_r²SCAN_eV": 0.1, "to_add_for_a_free_energy_eV": {"against": "1 bar of F₂", "100 °C": 0.32, "250 °C": 0.44}}], "notes": ["At charge −1, this is the form into which it settled while its hops were searched, 0.14 eV under the first search's lowest in r²SCAN."], "note_on_the_runs": "A run of rough relaxations has up to four, with the time of all and the steps of the longest.", "run_times": ["rough r²SCAN relaxations of a search, in our DFT code, 14 runs (168 to 169 atoms): 247 to 1,279 s each on 4 vCPUs (AMD EPYC, AMD EPYC 9755, Intel Xeon).", "relaxations with a learned potential, and not DFT (169 atoms): 7 s on one shared H100.", "r²SCAN relaxation and single point, in our DFT code, 4 runs (168 to 169 atoms): 182 to 860 s each on 8 vCPUs (AMD EPYC, Intel Xeon).", "single points in HSE06, DD-PBE0, HISS, with the search for lower states, in our DFT code, 2 runs (169 atoms): 43 to 59 s each on one H100.", "HSE06 relaxation and single point, in our DFT code, 2 runs (169 atoms): 31 to 33 s each on one H100.", "r²SCAN force constants by finite differences, in our DFT code, 3 runs (168 to 169 atoms): 164 to 400 s each on 8 vCPUs (AMD EPYC, Intel Xeon).", "the molecule F₂ in each method, with its modes, in our DFT code (2 atoms): 148 s on 8 vCPUs (AMD EPYC).", "rough r²SCAN relaxations of a search, in our DFT code (168 atoms): 39 s on 8 vCPUs (AMD EPYC).", "single points in HSE06, DD-PBE0, HISS, with the search for lower states, in our DFT code (168 atoms): 58 s on one H200.", "HSE06 relaxation and single point, in our DFT code (168 atoms): 33 s on one H200.", "single points in r²SCAN, HSE06, DD-PBE0, HISS, with the search for lower states, in our DFT code (168 atoms): 122 s on one H200.", "single points in HSE06, with the search for lower states, in our DFT code (168 atoms): 47 s on one H200."]}